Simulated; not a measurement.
{"formula": "K2LiGaSb2", "space_group": "Ibam", "property": "Mössbauer parameters", "of": {"nucleus": "121Sb"}, "method": {"name": "r²SCAN+rVV10", "program": "dft", "known_error": "In our tests its isomer shifts missed 16 measured ones by 0.5 mm/s on average, and its quadrupole couplings missed 83 measured ones of various elements, three of them Sb's, by 10% in the median."}, "notes": ["The parameters are for atoms at rest. Velocities are for the γ ray of 37.13 keV. The coupling is eQVzz, for the ground level's tabulated quadrupole moment Q of −543 mb (Stone, IAEA, INDC(NDS)-0833, 2021).", "The isomer shift is against InSb, from the density at the nucleus by a straight line that is fitted to the measured shifts of 16 sites. In our tests that line put InSb itself at +0.47 mm/s, and not at zero. How well it ranks similar crystals hasn't been tested.", "Spin–orbit coupling is left out, which can move the gradients at and beside Sb. In our tests it moved some heavy elements' by next to nothing, and Bi's in Bi₂Se₃ by over half.", "The remaining notes are on the crystal's structure and ground state.", "Without spin–orbit coupling, a narrow gap in r²SCAN+rVV10 of a compound of Sb, Te, Hg or Tl can be too wide as well as too narrow.", "With spin–orbit coupling a gap in r²SCAN+rVV10 is usually too narrow, so it needn't be nearer the real one than the gap without."], "structure": {"cell": {"a": 6.67, "b": 15.668, "c": 6.783}, "sites": [["K", "8j", 0.2369, 0.1688, 0], ["Li", "4a", 0, 0, 0.25], ["Ga", "4b", 0.5, 0, 0.25], ["Sb", "8j", 0.2277, 0.4031, 0]], "relaxed_in": "r²SCAN+rVV10", "starting_structure": "a calculated one from the Open Quantum Materials Database"}, "values": {"sites": {"Sb": {"isomer_shift_mm_per_s": 0.78, "quadrupole_coupling_mm_per_s": 9.88, "Vzz_1e21_V_per_m2": -22.5, "asymmetry": 0.15, "Vzz_axis": "at 88° to its shortest bond (to Ga)"}}}, "ground_state": {"method": "r²SCAN+rVV10", "program": "dft", "energy_above_hull_meV_per_atom": 0, "magnetic_order": "none"}, "notes_on_the_results": {"notes": ["By Löwdin's projections, Sb's valence shell holds 1.60 s and 4.20 p electrons, of which the p orbital along the axis of Vzz holds 1.65 electrons, and the two across it 1.27 each on average. These counts move charge from anions to cations, so they compare only between sites with like neighbours, and to about 0.03 electron. In our tests such counts followed large changes of a gradient, but not always those of about 10%. In a few test crystals an s electron was worth about −19 mm/s of shift, and a p electron +1."]}, "run_times": {"this_property": ["r²SCAN+rVV10 single point with electric field gradients (12 atoms, 120 k-points): 24 s on 4 vCPUs (Intel Xeon).", "r²SCAN+rVV10 single point (12 atoms, 120 k-points): 35 s on 4 vCPUs (Intel Xeon).", "Together these used 3.9 vCPU-minutes."]}}